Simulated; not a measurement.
{"formula": "Y3SbO3", "space_group": "C2/m", "property": "lattice thermal conductivity", "of": {"temperature_K": 600}, "method": {"name": "the phonons' Boltzmann equation with three-phonon, four-phonon and isotope scattering, and wave-like tunnelling between branches, on forces from r²SCAN", "program": "The DFT code, phono3py 4.13 and FourPhonon 1.3, with our own scripts for the force constants", "known_error": "In our tests near 300 K, some in PBEsol, crystals that were too anharmonic for this method or had imaginary modes came out at 0.3 to 4 times the measured value."}, "notes": ["The crystal is taken as perfectly ordered, and any mixing of its elements on one kind of site, as in a solid solution, would usually lower the conductivity, and greatly if their masses differ widely.", "An element's sites are numbered in the order in which the structure lists them.", "Wavevectors q are in the reciprocal axes of the conventional cell.", "The values leave out spin–orbit coupling."], "caution": "Some of these results are doubtful; see the notes after them.", "values": {"conductivity_W_per_m_K": null}, "structure": {"cell": {"a": 13.067, "b": 3.856, "c": 11.702, "beta": 118.43}, "sites": [["Y", "4i", 0.1204, 0, 0.4419], ["Y", "4i", 0.1285, 0, 0.9009], ["Y", "4i", 0.3431, 0, 0.793], ["Sb", "4i", 0.3813, 0, 0.3189], ["O", "4i", 0.0629, 0, 0.1924], ["O", "4i", 0.3108, 0, 0.5913], ["O", "4i", 0.3363, 0, 0.9851]], "relaxed_in": "r²SCAN", "starting_structure": "a guess, made by putting other elements into another crystal's structure, and relaxing or resizing it with learned potentials"}, "ground_state": {"method": "r²SCAN", "program": "dft", "energy_above_hull_meV_per_atom": 39, "magnetic_order": "none"}, "notes_on_the_results": {"notes": ["The conductivity isn't settled, since at 600 K the calculated widths of its phonons are on average 9.7% of their frequencies, and we trust this perturbation theory only up to 8%. The fitted force constants give no imaginary phonon.", "The solution itself came to 1.26 W/(m K), as a mean over directions. That and the figures below may be far off, and count as no values. In our tests, crystals that were too anharmonic mostly came out at 0.4 to 0.9 times their measured conductivities, but CuI at 4 times. The force constants were fitted to the forces in 100 randomly displaced supercells, with Born charges found by perturbation theory with r²SCAN.", "By direction, the solution came to 1.22 W/(m K) along a, 1.60 along b and 1.02 along c, and its principal values are 0.96, 1.22 and 1.60. The lowest lies 1° from the normal to a and b.", "The heat capacity is 2.15 MJ/(m³ K). In displacements as large as classical thermal motion's, the cubic forces are 23% of the harmonic ones. The strongest bonds set that figure, which says little of a loosely held atom. Over all the modes, most of which carry little heat, the phonons' widths are on average 9.7% of their frequencies. Four-phonon collisions make 22% of the scattering of those that carry the heat.", "Half of the heat is carried by phonons below 51 cm⁻¹, and nine tenths below 219, in a spectrum that reaches 585. Half is carried by free paths of over 8.3 nm, in modes that hold 0.72% of the heat capacity. Half is carried by phonons that are faster than 2.6 km/s, and half by those that live longer than 2.9 ps. These medians follow whichever modes still carry the heat, so more scattering can raise them.", "By frequency, in steps of 50 cm⁻¹ from zero, the shares of the heat are 45, 25, 12, 6, 4, 2, 1 and 1%, with 4% above 400. By branch, counted from the lowest at each wavevector, the first 6 carry 21, 22, 19, 4, 3 and 1%, and the other 36 together 30%.", "These are the 8 modes with the largest shares of the heat on this mesh of 650 wavevectors, each with its number of equivalent wavevectors, its frequency, speed and lifetime, and their joint share: branch 3 at q = (0, 1/13, 0), ×2, 39 cm⁻¹, 5.8 km/s, 8.8 ps, 3.5%; branch 1 at q = (1/5, 1/13, −1/5), ×4, 26 cm⁻¹, 2.8 km/s, 21 ps, 3.0%; branch 3 at q = (1/5, 0, −1/5), ×2, 34 cm⁻¹, 5.2 km/s, 11 ps, 2.9%; branch 3 at q = (1/5, 1/13, −1/5), ×4, 51 cm⁻¹, 5.2 km/s, 4.8 ps, 2.4%; branch 1 at q = (2/5, 1/13, −1/5), ×4, 35 cm⁻¹, 2.8 km/s, 18 ps, 2.0%; branch 2 at q = (0, 1/13, 0), ×2, 20 cm⁻¹, 3.0 km/s, 18 ps, 1.9%; branch 2 at q = (1/5, 0, 0), ×2, 17 cm⁻¹, 2.9 km/s, 23 ps, 1.8%; branch 3 at q = (1/5, 0, 0), ×2, 32 cm⁻¹, 5.4 km/s, 6.5 ps, 1.8%. The modes nearest Γ also stand for the longer waves that the mesh misses, so their shares, and those of the lowest frequencies, depend on the mesh. The four-phonon rates are sampled at random, so the lifetime and share of a mode that is scattered mostly that way can be far off.", "It would be 28% higher without four-phonon scattering, the same with one isotope of each element, and the same by relaxation times, which treat every collision as resisting the flow. Tunnelling between modes gives 31% of it, or 0.39 W/(m K), which is left out of the shares of the heat above. Our own correction for the longest sound waves, which phono3py's mesh samples poorly, gives 9% of the conductivity. In grains of 100 nm, whose walls scatter every phonon, it is 1.13 W/(m K), or 90% as much. That includes 0.39 W/(m K) of tunnelling, which was calculated again with the walls' scattering added to the modes' widths. Of the heat in those grains, tunnelling aside, half is carried below 61 cm⁻¹ and nine tenths below 241, and the lowest three branches carry 56%. With tunnelling, the conductivity within such a grain is 1.07 W/(m K) along a, 1.44 along b and 0.91 along c. Tunnelling isn't calculated again for the mean values without four-phonon scattering and with one isotope of each element, but is held at 0.39 W/(m K).", "By the fitted force constants, the lowest optical mode at Γ is 65 cm⁻¹, moving the atoms mostly along a, with 61% of its kinetic energy on Y (32% on Y3 and 26% on Y2) and 34% on Sb; and the lowest mode of the waves that double the cell, at q = (0, 0, 1/2), is 39 cm⁻¹, moving the atoms mostly along b, with 52% of its kinetic energy on Y (32% on Y2 and 18% on Y3) and 39% on Sb. Under 40 cm⁻¹ the fit can be off by tens of cm⁻¹, and can hide a weak instability. A mode can be low because its atoms are heavy, so these shares needn't show which atom is held most loosely.", "At 600 K its phonons are strongly damped. Heat then also shifts their frequencies, which is left out, and can change the value by a third or more.", "A separate calculation of its harmonic spectrum, by frozen waves, found no imaginary mode at its own wavevectors.", "The remaining notes are on the crystal's structure and ground state.", "At its size, the gap in r²SCAN is typically 20 to 40% too narrow, by our tests, and can be under half the real one."]}, "run_times": {"this_property": ["Drawing of randomly displaced supercells: 1 s on 4 vCPUs (AMD EPYC).", "r²SCAN single point, 92 runs: from 7 s (56 atoms, 5 k-points) to 44 s (70 atoms, 24 k-points) on 16 vCPUs (AMD EPYC), summing to 24 min.", "r²SCAN single point, 12 runs (42 atoms, 2×2×2 k-mesh): 20 to 29 s each on 4 vCPUs (AMD EPYC), summing to 4.9 min.", "r²SCAN DFPT permittivity and Born charges with their ground state (14 atoms, 108 k-points, 432-point k-mesh for the density and further k-points of its own for the field's response): 2.8 min on 16 vCPUs (AMD EPYC).", "phono3py and FourPhonon, phonon Boltzmann transport with three-phonon scattering and randomly sampled four-phonon processes, after a fit of force constants to given forces (14 atoms, 650 three-phonon q-points): 8.9 min on 16 vCPUs (Intel Xeon).", "Together these used 9.9 vCPU-hours."]}}